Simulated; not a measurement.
{"formula": "BiHfNbO6", "space_group": "P4_2nm", "property": "band gap", "method": {"name": "HSE06, without phonons or spin–orbit coupling, but for the values that name the coupling", "program": "dft", "known_error": "In our tests on 25 oxides of early transition metals to which it gave 2 to 4 eV, HSE06 missed the measured gap, mostly an edge of absorption, by 0.4 eV on average, and was usually too wide."}, "notes": ["HSE06's band edges were sought on its k-mesh, at points where the ground state's bands lie at or near their edges, and where its own levels pointed to a narrower gap. So a place that symmetry doesn't fix is usually taken from those bands, and is only rough.", "The change that spin–orbit coupling makes to the gap is from HSE06 made self-consistent with it.", "Coordinates of k are in the reciprocal axes of the conventional cell."], "values": {"band_gap_eV": 3.47, "gap_type": "direct", "valence_top_at": "near k = (0.36, 0, 0)", "conduction_bottom_at": "near k = (0.36, 0, 0)", "least_direct_gap_eV": 3.47, "band_gap_with_spin_orbit_eV": 3.26, "gap_type_with_spin_orbit": "indirect", "least_direct_gap_with_spin_orbit_eV": 3.31}, "structure": {"cell": {"a": 4.957, "c": 9.88}, "sites": [["Bi", "2a", 0, 0, 0], ["Hf", "2a", 0, 0, 0.3297], ["Nb", "2a", 0, 0, 0.6647], ["O", "4c", 0.1744, 0.1744, 0.5005], ["O", "4c", 0.2033, 0.2033, 0.8012], ["O", "4c", 0.2127, 0.2127, 0.1791]], "relaxed_in": "r²SCAN", "starting_structure": "a calculated one from the Alexandria database"}, "ground_state": {"method": "r²SCAN", "program": "dft", "energy_above_hull_meV_per_atom": 93, "band_gap_eV": 2.67, "band_gap_with_spin_orbit_eV": 2.54, "magnetic_order": "none"}, "notes_on_the_results": {"notes": ["The conduction bands are as low at a point near k = (0.28, 0, 0), to within 0.01 eV."]}, "run_times": {"this_property": ["HSE06 single point with band energies, 2 runs (18 atoms): 20 s (18 k-points, bands at 3 k-points) and 38 s (75 k-points, bands at 8 k-points) on 16 vCPUs (AMD EPYC).", "HSE06+SOC single point with band energies (18 atoms, 18 k-points, bands at 3 k-points): 87 s on 32 vCPUs (AMD EPYC).", "Together these used 62 vCPU-minutes."]}}